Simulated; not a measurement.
{"formula": "La3YPd12", "space_group": "P4/mmm", "property": "relaxed structure and formation energy", "method": {"name": "r²SCAN", "program": "dft", "known_error": "On alloys and other crystals with few anions or none in our tests, it missed measured formation enthalpies by 0.05 eV per atom and volumes by 1.5% on average. Its competing phases and elements may have used any of our builds. Put on one zero, their energies agreed within 0.13 meV per atom in nine of ten, but about one magnetic run in fifty ended in another state."}, "notes": ["A learned potential took the relaxation's first steps, and DFT finished it. No distortion of lower symmetry was looked for, except any that an order of spins or orbitals brings, so the crystal may be unstable against one.", "The hull is built from a list of measured and predicted phases of these elements, in the same method. Most of those were relaxed by a learned potential and then loosely by DFT, which in a few left the potential's cell as it was.", "In our tests the cohesive energies of 22 transition metals missed by 0.4 eV per atom on average, and a compound carries its elements' errors in proportion.", "The states at the Fermi level are averaged over about 0.1 eV.", "A label such as La1 counts that element's sites, in the structure's order.", "The formation energy is relative to double hcp La, hcp Y (ferromagnetic in r²SCAN, unlike the real metal; the moments lower that metal by about 40 meV per Y atom) and fcc Pd (ferromagnetic in r²SCAN, unlike the real metal; the moments lower that metal by about 10 meV per Pd atom).", "Our list of phases has no other structure of this formula, so none was compared."], "values": {"formation_energy_eV_per_atom": -0.835, "energy_above_hull_meV_per_atom": 1, "cohesive_energy_eV_per_atom": 4.9, "band_gap_eV": 0.0, "states_at_fermi_level_per_eV_per_atom": 0.24, "unenhanced_sommerfeld_coefficient_mJ_per_K2_per_mol_of_atoms": 0.56, "density_g_per_cm3": 10.17, "volume_Å3_per_atom": 18.19, "magnetic_order": "none", "dimensions_of_bonding": 3, "is_polar": false, "nearest_neighbours_Å": {"Pd–Pd": 2.89, "Y–Pd": 2.89, "La–Pd": 2.95}, "neighbours": {"La1 and La2": "12 Pd at 2.95 to 2.99 Å [cuboctahedron]", "Y": "12 Pd (8 at 2.89 and 4 at 2.95 Å) [cuboctahedron]", "Pd1, Pd3 and Pd4": "4 La at 2.95 to 2.99 Å and 8 Pd at 2.95 to 2.98 Å [cuboctahedron]", "Pd2": "8 Pd at 2.89 Å and 4 Y at 2.95 Å [cuboctahedron]", "Pd5": "2 Y at 2.89 Å, 8 Pd (2 at 2.89, 4 at 2.95 and 2 at 2.98 Å) and 2 La at 2.96 Å [cuboctahedron]"}, "lowest_mixture_of_other_formulas": [{"formula": "LaPd3", "space_group": "Pm-3m", "share_of_atoms": 0.75, "formation_energy_eV_per_atom": -0.82, "structure_is_from": "the Materials Project"}, {"formula": "YPd3", "space_group": "Pm-3m", "share_of_atoms": 0.25, "formation_energy_eV_per_atom": -0.883, "structure_is_from": "the Materials Project"}], "energy_above_that_mixture_meV_per_atom": 1}, "structure": {"cell": {"a": 4.177, "c": 16.679}, "sites": [["La", "1a", 0, 0, 0], ["La", "2g", 0, 0, 0.2544], ["Y", "1b", 0, 0, 0.5], ["Pd", "1c", 0.5, 0.5, 0], ["Pd", "1d", 0.5, 0.5, 0.5], ["Pd", "2h", 0.5, 0.5, 0.2529], ["Pd", "4i", 0, 0.5, 0.1265], ["Pd", "4i", 0, 0.5, 0.3801]], "relaxed_in": "r²SCAN", "before_relaxation": {"source": "a calculated one from the Alexandria database", "space_group": "P4/mmm", "cell": {"a": 4.206, "c": 16.831}, "sites": [["La", "1a", 0, 0, 0], ["La", "2g", 0, 0, 0.254], ["Y", "1b", 0, 0, 0.5], ["Pd", "1c", 0.5, 0.5, 0], ["Pd", "1d", 0.5, 0.5, 0.5], ["Pd", "2h", 0.5, 0.5, 0.2523], ["Pd", "4i", 0, 0.5, 0.1263], ["Pd", "4i", 0, 0.5, 0.3794]]}}, "notes_on_the_results": {"notes": ["The relaxed crystal is itself among the listed phases, one from Alexandria.", "No lower state came from starting with parallel spins."]}, "run_times": {"relaxation_and_ground_state": ["The learned potential PET-MAD, first guess at the structure, which DFT may not use (16 atoms): 11 s on 4 vCPUs (AMD EPYC).", "r²SCAN single point, 4 runs (16 atoms): from 26 s (32 k-points, spin-polarised) to 60 s (144 k-points, spin-polarised, light settings) on 4 vCPUs (Intel Xeon), summing to 2.7 min.", "r²SCAN single point (16 atoms, 726 k-points): 29 s on 16 vCPUs (Intel Xeon).", "r²SCAN relaxation (16 atoms, 243 k-points, 4 steps): 13 s on 16 vCPUs (AMD EPYC).", "r²SCAN single point with band energies (16 atoms, 196 k-points, bands at 102 k-points): 12 s on 16 vCPUs (AMD EPYC).", "Together these used 26 vCPU-minutes."]}}